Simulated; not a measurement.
{"formula": "Rb2Pm2HfTe6", "space_group": "C2/m", "property": "refractive index and optical absorption", "method": {"name": "r²SCAN+rVV10 by independent particles, moved to HSE06's gap, without excitons, local fields, phonons or spin–orbit coupling", "program": "our DFT code", "known_error": "We have no test with 4f electrons held in the core, and in our tests on 54 other crystals with direct gaps over 1.2 eV, it missed the refractive index measured below the gap by 3% on average."}, "notes": ["If p, d or f levels of Te form a band edge, spin–orbit coupling mixes them, which can brighten a weak or forbidden transition, though not one that parity forbids, and can shrink the spread between polarisations. The 4f electrons of Pm are held in the core, so every transition from or to them is missing, and the real crystal can absorb light below these onsets.", "The onsets share the error of HSE06's gap. In our tests on six semiconductors with 4f electrons in the core, HSE06's gap was narrower than the measured one, mostly an edge of absorption, by 0.35 eV on average and by up to 0.6.", "Coordinates of k are in the reciprocal axes of the conventional cell.", "The remaining notes are on the crystal's structure and ground state.", "Pm is calculated as trivalent, with its 4f electrons held in the core, so their moment and levels are left out. Its PAW file is pslibrary's, regenerated with an added f projector that was set by agreement with VASP.", "Without spin–orbit coupling, a narrow gap in r²SCAN+rVV10 of a compound of Sb, Te, Hg or Tl can be too wide as well as too narrow.", "With spin–orbit coupling a gap in r²SCAN+rVV10 is usually too narrow, so it needn't be nearer the real one than the gap without.", "The ground state's values with spin–orbit coupling are our DFT code's without it, plus the changes that VASP finds in r²SCAN, since our DFT code can't add it with our PAW files that hold 4f electrons in the core."], "caution": "Some of these results are doubtful; see the notes after them.", "values": {"refractive_index_at_long_wavelengths": 2.63, "electronic_permittivity": 6.92, "refractive_index_at_589_nm": 3.33, "refractive_index_at_589_nm_by_polarisation": {"perpendicular to the ab plane": 2.71, "along a": 3.54, "along b": 3.64}, "birefringence_at_long_wavelengths": 0.32, "birefringence_at_589_nm": 0.932, "abbe_number": null, "onset_of_direct_absorption_at_1_per_μm_eV": 2.21, "onset_above_band_gap_eV": 0.71, "onset_of_direct_absorption_at_10_per_μm_eV": 2.33, "direct_absorption_at_589_nm_per_μm": 0, "efficiency_of_an_ideal_solar_cell_0.5_μm_thick_by_direct_absorption_percent": 11.5}, "structure": {"cell": {"a": 7.63, "b": 13.132, "c": 8.997, "beta": 107.45}, "sites": [["Rb", "4g", 0, 0.1742, 0], ["Pm", "4h", 0, 0.3323, 0.5], ["Hf", "2c", 0, 0, 0.5], ["Te", "4i", 0.2411, 0, 0.3009], ["Te", "8j", 0.2285, 0.1539, 0.7016]], "relaxed_in": "r²SCAN+rVV10", "starting_structure": "a calculated one from the Alexandria database"}, "ground_state": {"method": "r²SCAN+rVV10", "program": "our DFT code", "energy_above_hull_meV_per_atom": 38, "magnetic_order_without_4f_moments": "none"}, "notes_on_the_results": {"notes": ["Every transition is moved up by 0.42 eV, which makes the least direct gap 2.14 eV, as in HSE06. The band gap in HSE06 is 1.50 eV, and without phonons nothing is absorbed between the two.", "The transition across r²SCAN+rVV10's least direct gap, at the zone-boundary point k = (0, 1, 0), is forbidden or nearly so: its Kane energy 2|p|²/m is under 0.01 eV. The first transition at that point whose mean Kane energy is 1 eV or more lies 0.27 eV higher.", "Some polarisation reaches 1 per μm at 2.19 eV, and at 2.39 eV all of them do, a spread of 0.20 eV. The first polarisation lies along b and the last perpendicular to the ab plane, 90° apart.", "Up to 9 eV, the mean ε₂, smoothed by 0.1 eV, has peaks of 11 at 2.6 eV and 9.7 at 5.1 eV.", "The mean index rises by 0.6806 from 656 to 486 nm, for an Abbe number of 3.4, which doesn't count, since the crystal absorbs at or near those wavelengths.", "Sunlight (AM1.5G) offers 28.9 mA/cm² above the band gap of 1.50 eV, of which a film 500 nm thick on a mirror, with no reflection at its front, absorbs 10.6 by direct transitions. With only the radiative loss of a perfect absorber with that gap, a film's efficiency would be 11.5%. With so indirect a gap a real film also absorbs with a phonon's help, as silicon does, and could be far more efficient.", "Spin–orbit coupling, which is left out, narrows the least direct gap by an estimated 0.37 eV, and may move the onsets by as much. The absorption at 589 nm could then be much stronger. A solar cell's efficiency could be far from this one.", "The remaining notes are on the crystal's structure and ground state.", "The ground state's band edges weren't searched for again with spin–orbit coupling, so its gap with that may be too wide."]}, "run_times": {"this_property": ["Our DFT code, HSE06 single point with band energies (11 atoms, 36 k-points, bands at 4 k-points): 74 s on 32 vCPUs (AMD EPYC).", "Our DFT code, r²SCAN+rVV10 single point with independent-particle optics (11 atoms, 45 k-points, 169 bands, k·p interpolation between the k-points): 62 s on 4 vCPUs (AMD EPYC).", "Our DFT code, r²SCAN+rVV10 single point with independent-particle optics (11 atoms, 45 k-points, 1 k-point for the optics, 39 empty bands): 28 s on 4 vCPUs (AMD EPYC).", "Together these used 45 vCPU-minutes."]}}